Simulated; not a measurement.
{"material": "amorphous Si₂₅Te₇₅", "nominal_atomic_percent": {"Si": 25.0, "Te": 75.0}, "how_its_cells_were_made": "A learned potential (a NEP) cooled 6 melts of about 100 atoms (starting temperature 1200 K) at 0.7 K/ps, under 0.3 GPa, and another, PET-MAD, annealed them. VASP, in r²SCAN+rVV10 without spin, then relaxed each glass's atoms and volume at 0 K. The melts were cooled under a load, which was chosen to bring six trial glasses near their measured densities. So fast a quench leaves more disorder than a real glass has, and the composition may really crystallise or unmix.", "cell": "Number 6 of 6. One cell's values scatter about the glass's.", "atoms_in_the_cell": {"Si": 25, "Te": 75}, "structure": {"method": "A learned potential's quench, last relaxed in r²SCAN+rVV10 by our DFT code.", "cubic_cell_side_angstrom": 15.343, "positions_angstrom": {"Si": [[1.91, 2.83, 5.11], [12.13, 13.47, 11.34], [6.9, 5.3, 8.63], [2.25, 0.17, 14.85], [8.33, 2.61, 1.07], [7.37, 8.19, 5.21], [1.7, 8.2, 12.56], [4.94, 7.59, 14.31], [9.88, 3.2, 8.74], [6.49, 14.71, 6.24], [11.53, 1.8, 2.48], [7.72, 9.35, 1.77], [8.91, 6.39, 8.28], [13.43, 8.13, 2.35], [0.61, 5.35, 7.68], [14.26, 6.03, 14.69], [14.35, 2.28, 0.05], [0.77, 13.55, 10.04], [5.84, 11.59, 15.04], [5.44, 9.46, 2.43], [2.5, 0.34, 12.55], [0.88, 13.57, 6.38], [13.83, 8.07, 6.2], [8.86, 0.24, 4.37], [2.6, 15.02, 5.67]], "Te": [[5.44, 5.19, 6.59], [9.36, 2.86, 14.15], [3.05, 4.64, 3.79], [7.05, 5.83, 4.45], [0.72, 5.69, 1.1], [6.12, 14.75, 8.74], [12.92, 6.64, 4.32], [4.28, 7.47, 1.38], [1.5, 11.97, 8.2], [9.38, 0.27, 10.79], [5.71, 13.63, 13.6], [5.03, 9.94, 13.13], [1.86, 8.52, 10.02], [8.05, 0.46, 13.55], [0.58, 13.98, 0.57], [9.22, 9.19, 3.78], [8.22, 8.71, 7.55], [7.19, 1.7, 5.54], [13.28, 3.86, 13.75], [0.3, 1.37, 11.9], [13.41, 13.88, 4.06], [10.67, 0.91, 8.19], [10.56, 12.73, 13.22], [4.3, 2.35, 2.44], [11.98, 0.64, 11.76], [11.13, 15.19, 0.86], [5.38, 6.09, 10.47], [0.51, 12.32, 4.23], [7.51, 3.1, 9.69], [8.39, 7.1, 0.86], [9.91, 3.76, 2.64], [10.12, 6.68, 10.5], [1.31, 4.55, 10.0], [11.3, 0.85, 4.82], [3.16, 6.22, 13.19], [11.54, 10.19, 13.69], [13.68, 15.22, 14.68], [5.96, 12.0, 8.92], [13.93, 14.59, 6.74], [3.59, 1.78, 6.71], [8.43, 13.31, 5.39], [3.48, 2.67, 9.84], [0.75, 9.08, 5.82], [1.48, 2.61, 15.09], [14.61, 7.5, 12.64], [4.53, 15.23, 0.48], [12.62, 10.52, 2.54], [12.19, 9.93, 6.46], [8.23, 11.4, 0.42], [13.87, 6.65, 8.3], [15.1, 3.45, 6.24], [6.09, 3.68, 0.79], [14.44, 12.43, 11.69], [5.2, 9.47, 4.94], [11.14, 12.74, 9.13], [13.83, 2.8, 2.45], [13.55, 11.05, 15.34], [0.53, 8.32, 1.8], [13.12, 10.77, 9.0], [8.26, 0.1, 1.84], [2.95, 13.58, 11.28], [7.84, 9.43, 12.02], [10.08, 4.76, 6.75], [0.17, 0.51, 9.23], [4.34, 11.62, 1.69], [4.57, 8.66, 9.75], [4.34, 2.12, 12.41], [7.74, 12.06, 11.13], [12.19, 6.96, 0.47], [11.43, 4.21, 10.48], [2.19, 10.17, 14.0], [7.2, 6.6, 13.71], [1.46, 0.79, 3.69], [4.58, 13.59, 5.01], [2.24, 6.79, 6.3]]}}, "density": {"method": "The volume that VASP's r²SCAN+rVV10 gave after the learned potential's quench.", "known_error": "It was about 4% under the measured density in 32 chalcogenide glasses and films.", "g_per_cm3": 4.72}, "thermal_conductivity": {"method": "Calculated by the harmonic theory of Allen and Feldman, in r²SCAN+rVV10 without spin, by our plane-wave PAW DFT code. That relaxed the cell's atoms again at its volume, to 0.003 eV/Å, and found its force constants by perturbation theory, at 300 eV and Γ. They were interpolated to 4×4×4 wavevectors, with the long-ranged forces of the Born charges. A mode's diffusivity sums its couplings to the others by the heat flux, and we gave that sum's delta function a Gaussian's standard deviation of 0.3 meV, which is four spacings of the lower half of the modes. The modes have Bose–Einstein statistics, and the structure is frozen at every temperature. Anharmonicity, the long free paths of sound waves, any electrons' heat and a film's interfaces are left out.", "known_error": "It usually reads low, and it failed its check on changes. For about 35 chalcogenide glasses and films at room temperature, it gave a median of about 0.75 of the measured value, and 0.6 to 1.15 for eight in ten. Most bulk selenides read about 0.7, as did Ge₂Sb₂Te₅, the best-measured film, while one laboratory's films and two Te-rich glasses mostly read high. It followed the changes among bulk Ge–Ga–Se glasses, but among like tellurides it did worse than assuming none. Other temperatures are unchecked, and many such glasses soften or crystallise below 600 K.", "at_300_k_w_per_m_k": 0.112, "along_x_y_and_z_at_300_k_w_per_m_k": [0.108, 0.0979, 0.13], "by_temperature_w_per_m_k": {"100 K": 0.103, "150 K": 0.108, "200 K": 0.11, "250 K": 0.111, "300 K": 0.112, "400 K": 0.113, "500 K": 0.113, "600 K": 0.113}}, "dielectric_response": {"method": "Perturbation theory in r²SCAN+rVV10 by our DFT code, on one shifted k-point, with the ions' part from the harmonic modes at Γ. One soft mode can dominate that part in a cell.", "known_error": "These weren't checked against measurements, and defect levels in a quenched cell's gap can inflate them. In 99 chalcogenide cells the electronic constant was a median 6% above that of a method in VASP, and the static one 9%. In this cell, the program warned that the k-points may be too few for this response.", "electronic_dielectric_constant": 11.1, "static_dielectric_constant": 18.1, "mean_born_charges_e": {"Si": 1.8, "Te": -0.6}}, "run_times": ["r²SCAN+rVV10 relaxation, perturbation theory with a field and Allen–Feldman sums in our DFT code (100 atoms): 6,754 s on 16 vCPUs (Intel Xeon)."]}